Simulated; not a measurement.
{"formula": "Mg2Co5GeB2", "space_group": "P4/mbm", "property": "Bader charges", "method": {"name": "r²SCAN, with Bader's analysis of the density", "program": "our DFT code", "known_error": "In our tests on over 100 crystals, our DFT code's and VASP's mean charges of an element differed by 0.01 e in the median, and by about 0.3 e at most, in perchlorates, where our DFT code's match a calculation with all the electrons."}, "notes": ["A Bader charge is not an oxidation state: in a salt it's usually smaller, and in an alloy it also counts how the atoms share the space.", "Our own script averages the atoms' charges, and gives any maximum of the density on a bond between two like atoms of a non-metal or metalloid to those atoms.", "Electrons between the atoms, as in an electride, count as an atom's unless the density has a maximum there.", "The remaining notes are on the crystal's structure and ground state.", "r²SCAN puts the magnetic metals Cr, Fe and Co too low in energy beside many of their compounds, so one that has been made can seem unstable, most of all where that element is among its competing phases."], "caution": "The crystal's structure or ground state is in some doubt; see the notes after the results.", "structure": {"cell": {"a": 8.682, "c": 2.797}, "sites": [["Mg", "4g", 0.1753, 0.6753, 0], ["Co", "2c", 0, 0.5, 0.5], ["Co", "8j", 0.0699, 0.218, 0.5], ["Ge", "2a", 0, 0, 0], ["B", "4g", 0.378, 0.878, 0]], "relaxed_in": "r²SCAN", "starting_structure": "a calculated one from the Alexandria database"}, "values": {"mean_charges_e": {"Mg": 1.62, "Co": -0.4, "Ge": -0.17, "B": -0.53}, "mean_basin_volumes_Å3": {"Mg": 4.9, "Co": 12.9, "Ge": 14.1, "B": 8.4}}, "ground_state": {"method": "r²SCAN", "program": "our DFT code", "energy_above_hull_meV_per_atom": 25, "magnetic_order": "antiferromagnetic", "kind_of_order_is_decided_in_this_method": false}, "notes_on_the_results": {"notes": ["The remaining notes are on the crystal's structure and ground state.", "The magnetic order is undecided, since the lowest states are too close to rank with confidence. DFT often gives a metal weak moments that the real one lacks, so this one's may not be real."]}, "run_times": {"this_property": ["Our DFT code, r²SCAN single point with Bader charges (20 atoms, 384 k-points, spin-polarised): 71 s on 16 vCPUs (AMD EPYC)."]}}